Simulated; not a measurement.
{"formula": "LaFeAl4", "space_group": "Pmma", "property": "magnetic moments under pressure", "method": {"name": "r²SCAN, from cells of slightly less and more volume with the shape and atoms relaxed, at 0 K", "program": "dft", "known_error": "In our tests of r²SCAN on three strongly magnetic metals, the net moment's fall with pressure was within 12% of the measured one in two of them, but three times too small in YFe₂, and in 29 crystals whose d ln m/d ln V was 1 or more, another meta-GGA found no magnetic order in half, and typically differed by a factor of two in the rest."}, "notes": ["The remaining notes are on the crystal's structure and ground state.", "r²SCAN puts the magnetic metals Cr, Fe and Co too low in energy beside many of their compounds, so one that has been made can seem unstable, most of all where that element is among its competing phases.", "r²SCAN can give a metal moments that are too large, or that the real one lacks, and can choose the wrong order."], "caution": "The crystal's structure or ground state is in some doubt; see the notes after the results.", "values": {"log_moment_slope_with_log_volume": 2.25, "hydrostatic_bulk_modulus_GPa": 79.6}, "structure": {"cell": {"a": 7.693, "b": 4.11, "c": 7.025}, "sites": [["La", "2e", 0.25, 0, 0.3804], ["Fe", "2e", 0.25, 0, 0.814], ["Al", "2a", 0, 0, 0], ["Al", "2f", 0.25, 0.5, 0.0402], ["Al", "4j", 0.0724, 0.5, 0.7106]], "relaxed_in": "r²SCAN", "starting_structure": "a calculated one, made by putting other elements into a structure from the Materials Project or the Crystallography Open Database and relaxing it with the learned potential PET-OMat"}, "ground_state": {"method": "r²SCAN", "program": "dft", "energy_above_hull_meV_per_atom": 28, "magnetic_order": "antiferromagnetic"}, "notes_on_the_results": {"notes": ["With 2% less and more volume (steps of 0.02 in ln V), and the shape and atoms relaxed, in the same magnetic order, the pressure changes by +1.66 and −1.52 GPa, which is a bulk modulus of 79.6 GPa. Each 1% of volume changes a by 0.36%, b by 0.25% and c by 0.40%.", "The integral of the spin density's size, which is 0.38 μB per atom, changes by −4.57% when squeezed and by +4.44% when stretched, so d ln m/d ln V is 2.25.", "The remaining notes are on the crystal's structure and ground state.", "Against the structure on which the magnetic orders were first compared, the lowest one's relaxation strains the crystal by up to 1.0%."]}, "run_times": {"this_property": ["r²SCAN relaxation in a fixed cell, 8 runs (24 atoms, 200 k-points, spin-polarised): from 47 s (2 steps) to 1.7 min (4 steps) on 16 vCPUs (AMD EPYC), summing to 10 min."]}}